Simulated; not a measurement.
{"molecule": "CuCl(CNMe)", "what": "How chloro(methyl isocyanide)copper ionises, takes up an electron and breaks into ions, in the gas", "formula": "C2H3ClCuN", "ligands": {"CNMe": "methyl isocyanide"}, "about": "Each species is calculated as one molecule in vacuum, in its lowest form found. Molecules are chosen to fill series, and some have never been made.", "series": ["The ions of MCl(CNMe), in the gas", "The ions of Cu(CNMe)X, in the gas", "The ions of CuClL (L neutral), in the gas", "Ions by the loss of Cl from MCl(CNMe), in the gas", "Ions by the loss of X from Cu(CNMe)X, in the gas", "Ions by the loss of Cl from CuClL (L neutral), in the gas", "Ions by the loss of CNMe from MCl(CNMe), in the gas", "Ions by the loss of CNMe from Cu(CNMe)X, in the gas", "Ions by the loss of L from CuClL (L neutral), in the gas"], "method": {"program": "PySCF 2.15.1, with density fitting. Our own code converges most of its orbitals, by direct minimisation, moves the atoms, and does some of its sums in a faster order.", "structures": "Relaxed in ωB97X-D3(BJ) and def2-TZVP (def2-SVP on C and H past 12 atoms), with core potentials beyond Kr, and with diffuse s and p functions for an anion. Differences of its forces gave the harmonic vibrations. Hirshfeld's charges and spins rest on spherical, spin-restricted Hartree–Fock atoms in their ground configurations, with fractional fillings.", "search": "A neutral's shapes, conformers and spins were searched with the learned potential OrbMol-v2, and then with DFT. Each ion was relaxed in its likely spins, first in def2-SVP, from the neutral's structure, from forms that the potential proposed and, with up to 8 atoms, from stretched and bent ones. It's the lowest form that any start reached, even if its bonds changed. Other isomers weren't searched for, and may lie lower.", "energies": "Differences of single points on those structures, with all electrons and scalar relativity (X2C), in x2c-TZVPPall with diffuse s, p and d functions (on H, x2c-TZVPall with a diffuse s). Each electronic state is the lowest found in ωB97X-D3(BJ), and the other methods start from it. Open shells are unrestricted, and so is a singlet where that was found to lower it. The main method is ωB97M-V, whose VV10 term is added after convergence, and B2GP-PLYP is a double hybrid. Each species has the spin that is lowest in ωB97M-V, unless all three other functionals put another lower. PBE0, and r²SCAN more so, tend to spread a hole or an extra electron too widely, which makes such ions too stable. An anion counts only if it holds its electron, in ωB97M-V and at its own structure, since the energy of one that doesn't depends on the basis.", "CCSD(T)": "On BHandHLYP's determinant of the same state, in x2c-QZVPPall with diffuse s to f functions (on H, x2c-TZVPPall with diffuse s and p). The empty orbitals are cut to the natural ones with fillings over about 10⁻⁴, and MP2 adds the rest. The valence is correlated, with the outer core of groups 1 to 12 and the filled d shell of groups 13 and 14. It isn't extrapolated to a complete basis.", "shared_terms": "Every method's value includes the same spin–orbit shift, from two-component X2C with Boettger's screening, in a split-valence basis, with 30% exact and 70% non-collinear Slater exchange, whose spin part is scaled where a transition metal's spin would otherwise change. In tests that scaling itself lowered a state by up to 0.14 eV (2% of an ionisation energy), and which states had it isn't recorded. The shift can also miss much of a degenerate level's lowering, which matters most in small radicals of heavy metals. Adiabatic values and thresholds are for 0 K, with the same unscaled zero-point energies. Vertical ones have none. An affinity is positive where the anion lies below the neutral.", "neutrals_whose_search_was_refined_in_PBE0-D3(BJ)_in_dft": ["CuCl(CNMe)", "CuCl", "CNMe"]}, "checks_against_measurements": ["On 24 measured vertical ionisation energies of transition metals' compounds (d⁰ and d¹⁰ halides and oxides, metallocenes and two carbonyls), ωB97M-V is off by a mean of 0.22 eV (2.3%), which passes the limit of 5% that was set beforehand, as do its trends. It had no case like this one, so this counts as unchecked.", "On 23 measured adiabatic ionisation energies of transition metals' compounds (small oxides, carbonyls, Cp compounds and three monofluorides), ωB97M-V is off by a mean of 0.22 eV (2.9%), which passes the limit of 5% that was set beforehand, as do its trends. It had no case like this one, so this counts as unchecked.", "On 36 measured adiabatic electron affinities of transition metals' compounds (mostly oxides and carbonyls, with only two halides), ωB97M-V is off by a mean of 0.20 eV (9.8%), which passes the limit of 12% that was set beforehand, as do its trends. It had no case like this one, so this counts as unchecked.", "On 14 measured vertical detachment energies (two thirds of them of metal halides' closed-shell anions), ωB97M-V is off by a mean of 0.13 eV (2.7%), but that is too few to judge. It gave no value for 1 more. Its mean signed error is -2.0%, and its largest is 0.22 eV. Its differences between related molecules are 17% off, and 5 of the 5 that are clearly not zero have the right sign. The other methods' mean errors are PBE0-D3(BJ) 11.1% on 14, r²SCAN-D4 15.0% on 14, B2GP-PLYP-D3(BJ) 5.4% on 14, CCSD(T) 1.2% on 14.", "On 16 measured thresholds of dissociative ionisation (of halomethanes, three hydrides and three carbonyls), ωB97M-V is off by a mean of 0.25 eV (2.1%), which passes the limit of 3% that was set beforehand, as do its trends. It had no case like this one, so this counts as unchecked.", "Vertical affinities and the other thresholds have no check of their own."], "check_of_the_search": "120 of these molecules, of up to 25 atoms, were drawn at random and calculated again from other starts, with twice the search. Of 63 main-group ones, 59 kept their ionisation energies and adiabatic affinity within 0.05 eV (about 0.5% of an ionisation energy), and in 1 a value changed by over 0.2 eV or only one search found the ion. Of 57 with a transition metal, 54 kept their ionisation energies and adiabatic affinity within 0.05 eV (about 0.5% of an ionisation energy), and in none a value changed by over 0.2 eV or only one search found the ion.", "check_in_a_second_code": "Psi4 1.11 repeated ωB97M-V's single points for 56 small molecules drawn at random, from its own first guess and with no search for the electronic state. Of 99 adiabatic ionisation energies and affinities, 88 agree within 0.02 eV (about 0.2% of an ionisation energy, or 1% of an affinity), and 9 differ by over 0.1 eV. In 8 of those Psi4's total energies are the higher, as they would be if it stopped in a higher state. The median difference is 0.3 meV. ", "doubts": ["Some of these results are doubtful; see the notes after them."], "ionisation": {"vertical_ionisation_energy": {"eV": {"ωB97M-V": 9.08, "PBE0-D3(BJ)": 8.94, "r²SCAN-D4": 8.89, "B2GP-PLYP-D3(BJ)": 9.89, "CCSD(T)": 9.32}, "agreement": "They agree on its sign, and span 1.00 eV (11% of ωB97M-V's).", "of_which_eV": {"spin–orbit": -0.05}}, "adiabatic_ionisation_energy": {"eV": {"ωB97M-V": 8.98, "PBE0-D3(BJ)": 8.87, "r²SCAN-D4": 8.88, "B2GP-PLYP-D3(BJ)": 9.91, "CCSD(T)": 9.35}, "agreement": "They agree on its sign, and span 1.04 eV (12% of ωB97M-V's).", "of_which_eV": {"zero-point": 0.0, "spin–orbit": -0.03}}, "the_ion's_relaxation_from_the_neutral's_structure_in_ωB97M-V_eV": -0.11, "the_orbital_that_is_emptied_in_ωB97M-V": {"percent_on": {"Cl 3p": 62, "Cu 3d": 34}, "rms_radius_Å": 1.6, "without_that_electron_it_is_a": "doublet"}}, "attachment": {"adiabatic_electron_affinity": {"eV": {"ωB97M-V": 0.48, "PBE0-D3(BJ)": 0.59, "r²SCAN-D4": 0.63, "B2GP-PLYP-D3(BJ)": 0.38, "CCSD(T)": 0.45}, "agreement": "They agree on its sign, and span 0.25 eV (52% of ωB97M-V's).", "of_which_eV": {"zero-point": 0.07, "spin–orbit": 0.0}}, "anion's_vertical_detachment_energy": {"eV": {"ωB97M-V": 1.27, "PBE0-D3(BJ)": 1.38, "r²SCAN-D4": 1.31, "B2GP-PLYP-D3(BJ)": 1.15, "CCSD(T)": 1.19}, "agreement": "They agree on its sign, and span 0.23 eV (18% of ωB97M-V's).", "of_which_eV": {"spin–orbit": 0.0}}, "the_extra_electron's_orbital_in_the_relaxed_anion_in_ωB97M-V": {"percent_on": {"C 2p": 66, "N 2p": 11, "Cu 3d": 5, "beyond the free atoms' filled and partly filled shells": 7}, "rms_radius_Å": 2.0, "without_that_electron_it_is_a": "singlet"}, "notes": ["At the neutral's structure, CuCl(CNMe)⁻ isn't bound in these calculations, so no vertical affinity is given.", "With its dipole of 10.7 D in ωB97M-V, the neutral probably does hold an electron at its own structure, in a diffuse orbital, by up to a few tenths of an eV."]}, "breaking": {"a_threshold_is": "The least energy that an electron has to bring, for two parts at rest in their lowest forms. An ion can appear later than that, since no barrier or rate of breaking is calculated, and attachment happens only at the molecule's resonances, which aren't calculated either. A negative threshold means that the step gives out energy. To break a bond into neutrals or an ion pair, an electron usually has to excite the molecule first, which can take several eV more than the energy given. Only the breaks that are listed were calculated, and another, such as one within a ligand or the loss of H2 or HX, may need less.", "breaks": [{"parts": [{"species": "Cu(CNMe)", "name": "(methyl isocyanide)copper", "spins": {"Cu(CNMe)": "doublet", "Cu(CNMe)⁺": "singlet", "Cu(CNMe)⁻": "singlet"}, "in_ωB97M-V_eV": {"adiabatic ionisation energy": 5.34, "adiabatic electron affinity, to Cu(CNMe)⁻ (as loosely held pieces)": 0.89}, "notes": ["Cu(CNMe)⁻ has 1 stretched or broken Cu–C bond (6.15 Å). Without the long bond, its pieces are Cu (Hirshfeld charge -0.84) and C2H3N (Hirshfeld charge -0.16).", "In the search's def2-SVP, the lowest form with the neutral's bonds is a singlet 0.3 eV higher, which may not be a minimum."]}, {"species": "Cl", "name": "chlorine atom", "spins": {"Cl": "doublet", "Cl⁺": "triplet", "Cl⁻": "singlet"}, "in_ωB97M-V_eV": {"adiabatic ionisation energy": 12.99, "adiabatic electron affinity": 3.59}}], "thresholds": [{"bond dissociation energy at 0 K": "CuCl(CNMe) → Cu(CNMe) + Cl", "eV": {"ωB97M-V": 5.26, "PBE0-D3(BJ)": 5.19, "r²SCAN-D4": 5.3, "B2GP-PLYP-D3(BJ)": 5.29, "CCSD(T)": 5.34}, "agreement": "They agree on its sign, and span 0.15 eV (3% of ωB97M-V's).", "of_which_eV": {"zero-point": -0.06, "spin–orbit": -0.04}}, {"dissociative ionisation": "e⁻ + CuCl(CNMe) → Cu(CNMe)⁺ + Cl + 2 e⁻", "eV": {"ωB97M-V": 10.6, "PBE0-D3(BJ)": 10.7, "r²SCAN-D4": 11.12, "B2GP-PLYP-D3(BJ)": 10.72, "CCSD(T)": 10.74}, "agreement": "They agree on its sign, and span 0.52 eV (5% of ωB97M-V's).", "of_which_eV": {"zero-point": -0.03, "spin–orbit": -0.04}, "dissociation_energy_of_CuCl(CNMe)⁺_into_these_in_ωB97M-V_eV": 1.62}, {"dissociative ionisation": "e⁻ + CuCl(CNMe) → Cu(CNMe) + Cl⁺ + 2 e⁻", "eV": {"ωB97M-V": 18.25, "PBE0-D3(BJ)": 18.16, "r²SCAN-D4": 18.33, "B2GP-PLYP-D3(BJ)": 18.17, "CCSD(T)": 18.24}, "agreement": "They agree on its sign, and span 0.17 eV (1% of ωB97M-V's).", "of_which_eV": {"zero-point": -0.06, "spin–orbit": -0.01}, "dissociation_energy_of_CuCl(CNMe)⁺_into_these_in_ωB97M-V_eV": 9.27}, {"dissociative attachment": "e⁻ + CuCl(CNMe) → Cu(CNMe)⁻ (as loosely held pieces) + Cl", "eV": {"ωB97M-V": 4.37, "PBE0-D3(BJ)": 4.38, "r²SCAN-D4": 4.71, "B2GP-PLYP-D3(BJ)": 4.53, "CCSD(T)": 4.44}, "agreement": "They agree on its sign, and span 0.34 eV (8% of ωB97M-V's).", "of_which_eV": {"zero-point": -0.09, "spin–orbit": -0.04}, "dissociation_energy_of_CuCl(CNMe)⁻_into_these_in_ωB97M-V_eV": 4.85}, {"dissociative attachment": "e⁻ + CuCl(CNMe) → Cu(CNMe) + Cl⁻", "eV": {"ωB97M-V": 1.68, "PBE0-D3(BJ)": 1.67, "r²SCAN-D4": 1.73, "B2GP-PLYP-D3(BJ)": 1.78, "CCSD(T)": 1.82}, "agreement": "They agree on its sign, and span 0.15 eV (9% of ωB97M-V's).", "of_which_eV": {"zero-point": -0.06, "spin–orbit": 0.0}, "dissociation_energy_of_CuCl(CNMe)⁻_into_these_in_ωB97M-V_eV": 2.16}, {"ion pair": "e⁻ + CuCl(CNMe) → Cu(CNMe)⁺ + Cl⁻ + e⁻", "eV": {"ωB97M-V": 7.02, "PBE0-D3(BJ)": 7.18, "r²SCAN-D4": 7.55, "B2GP-PLYP-D3(BJ)": 7.21, "CCSD(T)": 7.21}, "agreement": "They agree on its sign, and span 0.53 eV (8% of ωB97M-V's).", "of_which_eV": {"zero-point": -0.03, "spin–orbit": 0.0}}]}, {"parts": [{"species": "CuCl", "name": "copper monochloride", "spins": {"CuCl": "singlet", "CuCl⁺": "doublet", "CuCl⁻": "doublet"}, "in_ωB97M-V_eV": {"adiabatic ionisation energy": 10.04, "adiabatic electron affinity": 1.28}}, {"species": "CNMe", "name": "methyl isocyanide", "spins": {"CNMe": "singlet", "CNMe⁺": "doublet", "CNMe⁻": "doublet"}, "in_ωB97M-V_eV": {"adiabatic ionisation energy": 11.43, "adiabatic electron affinity, to CNMe⁻ (as loosely held pieces)": -0.23}, "notes": ["CNMe⁻ has 1 stretched or broken N–C bond (3.40 Å). Without the long bond, its pieces are CN (Hirshfeld charge -0.92) and CH3 (Hirshfeld charge -0.08).", "In the search's def2-SVP, the lowest form with the neutral's bonds is a doublet 0.9 eV higher, which may not be a minimum."]}], "thresholds": [{"bond dissociation energy at 0 K": "CuCl(CNMe) → CuCl + CNMe", "eV": {"ωB97M-V": 2.12, "PBE0-D3(BJ)": 2.31, "r²SCAN-D4": 2.67, "B2GP-PLYP-D3(BJ)": 2.42, "CCSD(T)": 2.44}, "agreement": "They agree on its sign, and span 0.55 eV (26% of ωB97M-V's).", "of_which_eV": {"zero-point": -0.07, "spin–orbit": 0.0}}, {"dissociative ionisation": "e⁻ + CuCl(CNMe) → CuCl⁺ + CNMe + 2 e⁻", "eV": {"ωB97M-V": 12.17, "PBE0-D3(BJ)": 12.26, "r²SCAN-D4": 12.5, "B2GP-PLYP-D3(BJ)": 12.54, "CCSD(T)": 12.57}, "agreement": "They agree on its sign, and span 0.40 eV (3% of ωB97M-V's).", "of_which_eV": {"zero-point": -0.08, "spin–orbit": -0.05}, "dissociation_energy_of_CuCl(CNMe)⁺_into_these_in_ωB97M-V_eV": 3.19}, {"dissociative ionisation": "e⁻ + CuCl(CNMe) → CuCl + CNMe⁺ + 2 e⁻", "eV": {"ωB97M-V": 13.56, "PBE0-D3(BJ)": 13.5, "r²SCAN-D4": 13.74, "B2GP-PLYP-D3(BJ)": 13.69, "CCSD(T)": 13.7}, "agreement": "They agree on its sign, and span 0.24 eV (2% of ωB97M-V's).", "of_which_eV": {"zero-point": -0.07, "spin–orbit": 0.0}, "dissociation_energy_of_CuCl(CNMe)⁺_into_these_in_ωB97M-V_eV": 4.58}, {"dissociative attachment": "e⁻ + CuCl(CNMe) → CuCl⁻ + CNMe", "eV": {"ωB97M-V": 0.85, "PBE0-D3(BJ)": 0.92, "r²SCAN-D4": 1.11, "B2GP-PLYP-D3(BJ)": 1.1, "CCSD(T)": 1.11}, "agreement": "They agree on its sign, and span 0.26 eV (31% of ωB97M-V's).", "of_which_eV": {"zero-point": -0.08, "spin–orbit": 0.0}, "dissociation_energy_of_CuCl(CNMe)⁻_into_these_in_ωB97M-V_eV": 1.32}, {"dissociative attachment": "e⁻ + CuCl(CNMe) → CuCl + CNMe⁻ (as loosely held pieces)", "eV": {"ωB97M-V": 2.36, "PBE0-D3(BJ)": 2.63, "r²SCAN-D4": 2.77, "B2GP-PLYP-D3(BJ)": 2.6, "CCSD(T)": 2.6}, "agreement": "They agree on its sign, and span 0.41 eV (17% of ωB97M-V's).", "of_which_eV": {"zero-point": -0.32, "spin–orbit": 0.0}, "dissociation_energy_of_CuCl(CNMe)⁻_into_these_in_ωB97M-V_eV": 2.84}, {"ion pair": "e⁻ + CuCl(CNMe) → CuCl⁻ + CNMe⁺ + e⁻", "eV": {"ωB97M-V": 12.28, "PBE0-D3(BJ)": 12.1, "r²SCAN-D4": 12.17, "B2GP-PLYP-D3(BJ)": 12.36, "CCSD(T)": 12.37}, "agreement": "They agree on its sign, and span 0.27 eV (2% of ωB97M-V's).", "of_which_eV": {"zero-point": -0.07, "spin–orbit": 0.0}}]}], "notes": ["In ωB97M-V the lowest dissociative ionisation here is e⁻ + CuCl(CNMe) → Cu(CNMe)⁺ + Cl + 2 e⁻, at 10.60 eV. It's the lowest in the other methods too.", "In ωB97M-V the lowest dissociative attachment here is e⁻ + CuCl(CNMe) → CuCl⁻ + CNMe, at 0.85 eV. It's the lowest in the other methods too."]}, "structures": [{"species": "CuCl(CNMe)", "spin": "singlet", "in_ωB97X-D3(BJ)": {"parts": [{"part": "Cu", "count": 1, "Hirshfeld_charge_e": 0.31}, {"part": "Cl", "count": 1, "distances_Å": {"Cu–Cl": 2.099}, "Hirshfeld_charge_e": -0.46}, {"part": "CNMe", "count": 1, "distances_Å": {"Cu–C": 1.847}, "Hirshfeld_charge_e": 0.15}], "angles_degrees": {"C–Cu–Cl": [180]}, "zero_point_energy_eV": 1.336, "harmonic_wavenumbers_cm⁻¹": "54 57 171 172 300 387 388 441 1005 1153 1154 1462 1494 1494 2364 3093 3182 3182", "atoms_Å": "Cu 0.000 0.000 0.000; Cl -0.743 -0.467 1.907; C 0.651 0.411 -1.679; N 1.058 0.667 -2.729; C 1.560 0.984 -4.025; H 1.438 0.119 -4.675; H 1.003 1.830 -4.426; H 2.616 1.241 -3.944"}}, {"species": "CuCl(CNMe)⁺", "spin": "doublet", "⟨S²⟩_in_ωB97M-V": 0.76, "starts_relaxed": {"by the learned potential": 26, "by DFT": 5}, "in_ωB97X-D3(BJ)": {"parts": [{"part": "Cu", "count": 1, "Hirshfeld_charge_e": 0.65, "Hirshfeld_spin": 0.42}, {"part": "Cl", "count": 1, "distances_Å": {"Cu–Cl": 2.057}, "Hirshfeld_charge_e": 0.01, "Hirshfeld_spin": 0.57}, {"part": "CNMe", "count": 1, "distances_Å": {"Cu–C": 1.935}, "Hirshfeld_charge_e": 0.34, "Hirshfeld_spin": 0.02}], "angles_degrees": {"C–Cu–Cl": [158]}, "zero_point_energy_eV": 1.333, "harmonic_wavenumbers_cm⁻¹": "27 50 149 164 296 394 400 429 951 1150 1151 1453 1481 1481 2434 3099 3199 3199", "atoms_Å": "Cu 0.000 0.000 0.000; Cl -1.398 0.010 1.509; C 0.697 -0.234 -1.790; N 1.093 -0.378 -2.854; C 1.585 -0.561 -4.190; H 1.713 -1.629 -4.364; H 0.854 -0.144 -4.882; H 2.537 -0.040 -4.277"}}, {"species": "CuCl(CNMe)⁻", "spin": "doublet", "⟨S²⟩_in_ωB97M-V": 0.76, "starts_relaxed": {"by the learned potential": 22, "by DFT": 5}, "in_ωB97X-D3(BJ)": {"parts": [{"part": "Cu", "count": 1, "Hirshfeld_charge_e": 0.15, "Hirshfeld_spin": 0.16}, {"part": "Cl", "count": 1, "distances_Å": {"Cu–Cl": 2.159}, "Hirshfeld_charge_e": -0.56, "Hirshfeld_spin": 0.01}, {"part": "CNMe", "count": 1, "distances_Å": {"Cu–C": 1.847}, "Hirshfeld_charge_e": -0.59, "Hirshfeld_spin": 0.83}], "angles_degrees": {"C–Cu–Cl": [178]}, "zero_point_energy_eV": 1.265, "harmonic_wavenumbers_cm⁻¹": "39 85 112 140 299 349 408 484 919 1089 1114 1402 1489 1489 1823 2995 3078 3093", "atoms_Å": "Cu 0.000 0.000 0.000; Cl -0.989 1.041 1.611; C 0.843 -0.945 -1.344; N 1.405 -1.458 -2.312; C 1.738 -0.696 -3.529; H 1.246 -1.159 -4.391; H 1.423 0.353 -3.450; H 2.819 -0.739 -3.698"}}], "notes_on_the_results": {"doubts": ["ωB97M-V is 0.40 eV from CCSD(T) for e⁻ + CuCl(CNMe) → CuCl⁺ + CNMe + 2 e⁻ (and over 0.35 eV for the adiabatic ionisation energy), so the main value is unsure.", "The double hybrid lies 0.93 eV outside the other functionals' range for the adiabatic ionisation energy (and over 0.6 eV for the vertical ionisation energy). Either side may be wrong, as where one determinant describes a species badly.", "In B2GP-PLYP-D3(BJ), CuCl(CNMe)⁺ slid away from the electronic state that it started in.", "In B2GP-PLYP-D3(BJ), CuCl(CNMe)⁺ at the neutral's structure slid away from the electronic state that it started in."]}, "run_times": ["ωB97X-D3(BJ) relaxations of a neutral species, with its vibrations, and its single points in four functionals and with spin–orbit coupling, and its ions at that structure, its Hartree–Fock orbitals and its dipole in small fields, in PySCF, 5 runs (1 to 8 atoms): 20 to 622 s each on 4 vCPUs (AMD EPYC).", "CCSD(T) in a quadruple-zeta basis, in PySCF, 10 runs (7 to 8 atoms): 62 to 2,458 s each on 16 vCPUs (AMD EPYC, Intel Xeon).", "search over the ions' shapes, conformers and spins, with the learned potential OrbMol-v2, 3 runs (6 to 8 atoms): 18 to 32 s each on 4 vCPUs (AMD EPYC, Intel Xeon).", "ωB97X-D3(BJ) relaxations of a cation, with its vibrations, and its single points in four functionals and with spin–orbit coupling, in PySCF, 5 runs (1 to 8 atoms): 14 to 1,258 s each on 4 vCPUs (AMD EPYC).", "ωB97X-D3(BJ) relaxations of an anion, with its vibrations, and its single points in four functionals and with spin–orbit coupling, in PySCF, 5 runs (1 to 8 atoms): 13 to 1,590 s each on 4 vCPUs (AMD EPYC).", "search over shapes, conformers and spins, with the learned potential OrbMol-v2 (7 atoms): 22 s on 4 vCPUs (AMD EPYC).", "CCSD(T) in a quadruple-zeta basis, in PySCF, 6 runs (1 to 6 atoms): 6 to 83 s each on 4 vCPUs (AMD EPYC, Intel Xeon).", "CCSD(T) in a quadruple-zeta basis, in PySCF, 3 runs (2 atoms): 75 to 162 s each on 8 vCPUs (AMD EPYC)."]}